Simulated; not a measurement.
{"formula": "Mn5Ge3", "space_group": "P6_3/mcm", "property": "surface energy and work function", "of": {"face": "(1 0 -1 2)", "termination": "Ge, with Mn at 0.36 Å beneath it as cut"}, "method": {"name": "r²SCAN on a slab", "program": "dft", "known_error": "In our r²SCAN tests on four faces of Fe and Ni, work functions were 0.25 to 1.0 eV too low, and Fe's mean surface energy matched measurement; other magnets' are untested."}, "notes": ["The slab was started in the crystal's magnetic order, and no other was tried at the face.", "The surface stress is rough: in our test on one face of a metal, it went from 0.8 to 1.9 N/m with the mesh and the thickness.", "The moments are sizes, for each element's outermost atoms, however deep those lie. Each is within a sphere whose radius is about 0.4 of its atom's shortest bond, so a change in that bond at the face changes the value by that alone.", "The cut breaks 29.0 Mn–Ge (2.54 to 2.73 Å) and 29.0 Mn–Mn (2.50 to 3.05 Å) bonds per nm², for the two new faces together.", "The slab is bare and stoichiometric. A learned potential (PET-OMat) chose its cut and starting positions, from which r²SCAN relaxed it. A reconstruction may have been missed, and no other thickness was tried.", "The remaining notes are on the crystal's structure and ground state.", "r²SCAN can give a metal moments that are too large, or that the real one lacks, and can choose the wrong order.", "r²SCAN's large moments on Mn made several metals' volumes over 5% too large in our tests."], "values": {"surface_energy_J_per_m2": 1.15, "work_function_eV": 4.33, "tensile_surface_stress_averaged_over_directions_N_per_m": 0.2, "outer_atoms_move_out_from_slab_middle_A": {"Ge": 0.13}, "moment_within_spheres_of_topmost_atoms_μB": {"Mn": 3.75}, "their_moment_within_spheres_in_the_crystal_μB": {"Mn": 3.45}}, "structure": {"cell": {"a": 7.19, "c": 5.002}, "sites": [["Mn", "4d", "1/3", "2/3", 0], ["Mn", "6g", 0.2413, 0, 0.25], ["Ge", "6g", 0.6052, 0, 0.25]], "relaxed_in": "r²SCAN", "starting_structure": "a calculated one from the Materials Project", "slab": {"atoms": 80, "thickness_A": 11.6, "surface_cell": {"a": 7.19, "b": 13.42, "gamma": 90.0}}}, "ground_state": {"method": "r²SCAN", "program": "dft", "energy_above_hull_meV_per_atom": 0, "magnetic_order": "ferromagnetic"}, "run_times": {"this_property": ["The learned potential PET-OMat, first guess at the structure, which DFT may not use (16 atoms): 7 s on 4 vCPUs (Intel Xeon).", "The learned potential PET-OMat, screening and relaxations of candidate slabs, 3 runs (at most 96 atoms): from 62 s (1 face) to 2.3 min (11 faces) on 16 vCPUs, summing to 4.5 min.", "r²SCAN relaxation in a fixed cell, 4 runs (spin-polarised, cell with vacuum): from 99 s (32 atoms, 48 k-points, 5 steps) to 5.3 min (80 atoms, 18 k-points, 5 steps) on 16 vCPUs, summing to 12 min.", "r²SCAN single point, 7 runs (spin-polarised): from 24 s (16 atoms, 832 k-points) to 5.5 min (16 atoms, 1,120 k-points) on 16 vCPUs (AMD EPYC), summing to 17 min.", "Together these used 9.0 vCPU-hours.", "These runs were for 4 cuts of its faces together."]}}